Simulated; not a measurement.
{"formula": "Fr2CrCl5·4H2O", "space_group": "C2/c", "property": "relaxed structure and formation energy", "method": {"name": "r²SCAN+U (U = 1 eV on Cr)", "program": "dft", "known_error": "On oxides and halides with a U in our tests, it missed measured formation enthalpies by 0.03 eV per atom and volumes by 1% on average."}, "notes": ["DFT took every step of the relaxation. No distortion of lower symmetry was looked for, except any that an order of spins or orbitals brings, so the crystal may be unstable against one.", "The values with spin–orbit coupling rest on a further run, with no atom moved and the spins started along c. All the others leave it out.", "The hull is built from a list of measured and predicted phases of these elements, in the same method. Most of those were relaxed by a learned potential and then loosely by DFT, which in a few left the potential's cell as it was.", "The energies of the metals with a U, and of O₂, F₂ and Cl₂, each have a shift that is fitted to measured formation enthalpies.", "The formation energy leaves out zero-point energy, which matters with so much hydrogen.", "A label such as O1 counts that element's sites, in the structure's order.", "Our list of phases has no other structure of this formula, so none was compared.", "Nearly all the compounds of Fr from which the hull is built are copies of like elements' compounds, so a missing competing phase is likelier than usual.", "Francium has no stable isotope, so this crystal is radioactive.", "In our tests on five chlorides and bromides, the gap in r²SCAN with a U was up to 1.5 eV too narrow.", "r²SCAN+U can choose the wrong magnetic order, or give one to a crystal that really has none."], "caution": "Some of these results are doubtful; see the notes after them.", "structure": {"cell": {"a": 19.779, "b": 6.116, "c": 14.239, "beta": 119.14}, "sites": [["Fr", "8f", 0.2021, 0.5111, 0.3289], ["Cr", "4a", 0, 0, 0], ["O", "8f", 0.0296, 0.2866, 0.9634], ["O", "8f", 0.0619, 0.1544, 0.4422], ["H", "8f", 0.0327, 0.235, 0.3746], ["H", "8f", 0.0132, 0.3226, 0.8882], ["H", "8f", 0.1026, 0.2569, 0.4915], ["H", "8f", 0.0834, 0.3403, 0.0059], ["Cl", "4e", 0, 0.4892, 0.25], ["Cl", "8f", 0.1076, 0.0106, 0.1693], ["Cl", "8f", 0.1869, 0.5093, 0.0683]], "relaxed_in": "r²SCAN+U (U = 1 eV on Cr)", "before_relaxation": {"source": "a guess, made by putting other elements into another crystal's structure, with its cell estimated from like compounds, by learned potentials and a fit to DFT's volumes", "space_group": "C2/c", "cell": {"a": 19.607, "b": 6.219, "c": 14.315, "beta": 118.56}, "sites": [["Fr", "8f", 0.2002, 0.4927, 0.3249], ["Cr", "4a", 0, 0, 0], ["O", "8f", 0.0466, 0.2345, 0.9551], ["O", "8f", 0.052, 0.214, 0.4511], ["H", "8f", 0.0255, 0.2866, 0.382], ["H", "8f", 0.0249, 0.2919, 0.8826], ["H", "8f", 0.0973, 0.3013, 0.4996], ["H", "8f", 0.0971, 0.3055, 0.0008], ["Cl", "4e", 0, 0.5009, 0.25], ["Cl", "8f", 0.1086, 0.0001, 0.1674], ["Cl", "8f", 0.1916, 0.4985, 0.0706]]}}, "values": {"formation_energy_eV_per_atom": -1.426, "energy_above_hull_meV_per_atom": 0, "band_gap_eV": 3.4, "gap_is_direct": false, "least_direct_gap_eV": 3.41, "density_g_per_cm3": 3.3, "volume_Å3_per_atom": 18.8, "magnetic_order": "ferromagnetic", "kind_of_order_is_decided_in_this_method": false, "net_moment_μB_per_formula_unit": 3.0, "formation_energy_with_spin_orbit_eV_per_atom": -1.426, "band_gap_with_spin_orbit_eV": 3.36, "dimensions_of_bonding": 3, "is_polar": false, "nearest_neighbours_Å": {"O–H": 0.98, "Cr–O": 2.0, "H–Cl": 2.06, "Cr–Cl": 2.31, "Fr–Cl": 3.57}, "neighbours": {"Fr": "8 Cl at 3.57 to 3.75 Å [distorted FrCl₈ cube]", "Cr": "4 O (2 at 2.00 and 2 at 2.01 Å) and 2 Cl at 2.31 Å [CrO₄Cl₂ octahedron]", "O1 and O2": "2 H at 0.98 to 0.99 Å (105 to 106° apart) and 1 Cr at 2.00 to 2.01 Å", "H1, H2, H3 and H4": "1 O at 0.98 to 0.99 Å, facing 1 Cl at 2.06 to 2.21 Å (O–H···Cl 159 to 169°)", "Cl1": "4 H (2 at 2.18 and 2 at 2.21 Å) (bonded to other atoms) and 2 Fr at 3.59 Å (Fr–Cl–Fr 176°)", "Cl2": "1 Cr at 2.31 Å and 3 Fr (1 at 3.72, 1 at 3.73 and 1 at 3.75 Å)", "Cl3": "2 H at 2.06 and 2.07 Å (bonded to other atoms) and 4 Fr (2 at 3.57, 1 at 3.62 and 1 at 3.64 Å)"}, "lowest_mixture_of_other_formulas": [{"formula": "Fr2CrCl5·H2O", "space_group": "Cmcm", "share_of_atoms": 0.55, "formation_energy_eV_per_atom": -1.672, "structure_is_by_analogy": true}, {"formula": "H2O", "space_group": "Cmc2_1", "share_of_atoms": 0.45, "formation_energy_eV_per_atom": -1.094, "structure_is_from": "the Materials Project"}], "energy_above_that_mixture_meV_per_atom": -14}, "notes_on_the_results": {"notes": ["The lowest orders that were compared lie within 1 meV per magnetic atom of each other, so in this method the crystal would order only below about 10 K, if at all, unless other pairs of spins couple more strongly.", "The crystal's relaxation moved far from the starting structure.", "The formation energy is relative to bcc Fr (a calculated form, as the solid has never been made), Cr's fitted energy, O₂'s fitted energy, H₂ molecules and Cl₂'s fitted energy.", "The magnetic order is undecided, since the lowest states are too close to rank with confidence.", "The gap depends on the order: in r²SCAN+U and on the same k-points, another state, with opposed spins and no net moment, has a gap that is 0.10 eV wider.", "Occupations of the d shells' natural orbitals, out of 1 for each spin, with U = 1 eV on Cr: Cr, majority 0.98 × 2, 0.97, 0.35, 0.27 and minority 0.26, 0.21, 0.08, 0.07 × 2.", "The band gap is indirect, from Γ to the zone-boundary point k = (1, 0, 0). Both edges of the gap belong to the majority spin. The least direct gap within one spin lies at Γ. Here k is in the reciprocal axes of the conventional cell."]}, "run_times": {"relaxation_and_ground_state": ["r²SCAN+U single point, 15 runs: from 25 s (40 atoms, 20 k-points, spin-polarised, light settings) to 2.1 min (40 atoms, 60 k-points, spin-polarised) on 16 vCPUs, summing to 15 min.", "r²SCAN+U relaxation (40 atoms, 24 k-points, spin-polarised, 16 steps): 4.3 min on 16 vCPUs (AMD EPYC).", "r²SCAN+U single point with band energies, 3 runs (40 atoms, spin-polarised): from 50 s (60 k-points, bands at 21 k-points) to 3.1 min (60 k-points, bands at 59 k-points) on 16 vCPUs, summing to 5.0 min.", "r²SCAN+U+SOC single point with band energies (40 atoms, 10 k-points, bands at 16 k-points): 10 min on 16 vCPUs (Intel Xeon).", "Together these used 9.2 vCPU-hours."]}}